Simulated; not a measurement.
{"series": "A free film of a compound in the phase monoclinic (P2₁/c) with (100) faces, 6 layers of cations thick, at its crystal's own lattice, with 2 × (O added as a peroxide) on each face of the cell", "what_changes": "the compound", "about": "These values are gathered from the members' own records, and the series may have further members that aren't given here. A pair of members is compared in the methods that have both. The methods disagree on it if two put it in opposite orders, each by more than any stated margin, and it's otherwise too close to tell if one is within that margin. Signs are counted likewise. A percentage is null where the mean size is within the margin. Agreement between methods doesn't show that they're right.", "quantities": [{"quantity": "the mean surface energy of its two faces, against free O2 at 0 K, in J/m²", "methods_and_checks": ["Single points, in VASP unless another code is named, on r²SCAN+rVV10 structures that the learned potential PET-MAD searched, at 0 K with static nuclei. One-shot HSE06 is HSE06's energy and levels on r²SCAN+rVV10's orbitals, without self-consistency. It hasn't been checked against measurements. A search with twice the effort, from another seed, found a lower form, by over 0.02 J/m², in 3 of 34 films with an ending or moved ions that keep their phase. The largest gain was 0.09 J/m², or 8% of their mean surface energy. The records give the forms so found, but a film with no such start may have missed as much."], "members": [{"member": "HfO2", "r²SCAN+rVV10": 2.439, "r²SCAN": 2.312, "PBEsol": 2.021, "LDA": 1.929, "one-shot HSE06": 2.315, "HSE06": 2.306}, {"member": "ZrO2", "r²SCAN+rVV10": 2.204, "r²SCAN": 2.088, "PBEsol": 1.796, "LDA": 1.709, "one-shot HSE06": 2.108, "HSE06": 2.093}, {"member": "Hf0.5Zr0.5O2", "r²SCAN+rVV10": 2.294, "r²SCAN": 2.173, "PBEsol": 1.884, "LDA": 1.794, "one-shot HSE06": 2.191, "HSE06": 2.178}], "agreement": {"margin": 0.02, "all methods": {"on_each_member's_sign": {"agree": 3, "disagree": 0}, "on_each_pair's_order": {"agree": 3, "disagree": 0}}, "r²SCAN against r²SCAN+rVV10": {"on_each_member's_sign": {"agree": 3, "disagree": 0}, "on_each_pair's_order": {"agree": 3, "disagree": 0}, "mean_difference": -0.121, "mean_absolute_difference_as_percent_of_the_mean_size": 5.2, "mean_absolute_difference_in_changes_between_members_as_percent_of_their_mean_size": 4.7}, "PBEsol against r²SCAN+rVV10": {"on_each_member's_sign": {"agree": 3, "disagree": 0}, "on_each_pair's_order": {"agree": 3, "disagree": 0}, "mean_difference": -0.412, "mean_absolute_difference_as_percent_of_the_mean_size": 17.8, "mean_absolute_difference_in_changes_between_members_as_percent_of_their_mean_size": 4.3}, "LDA against r²SCAN+rVV10": {"on_each_member's_sign": {"agree": 3, "disagree": 0}, "on_each_pair's_order": {"agree": 3, "disagree": 0}, "mean_difference": -0.502, "mean_absolute_difference_as_percent_of_the_mean_size": 21.7, "mean_absolute_difference_in_changes_between_members_as_percent_of_their_mean_size": 6.4}, "one-shot HSE06 against r²SCAN+rVV10": {"on_each_member's_sign": {"agree": 3, "disagree": 0}, "on_each_pair's_order": {"agree": 3, "disagree": 0}, "mean_difference": -0.108, "mean_absolute_difference_as_percent_of_the_mean_size": 4.7, "mean_absolute_difference_in_changes_between_members_as_percent_of_their_mean_size": 11.9}, "HSE06 against r²SCAN+rVV10": {"on_each_member's_sign": {"agree": 3, "disagree": 0}, "on_each_pair's_order": {"agree": 3, "disagree": 0}, "mean_difference": -0.12, "mean_absolute_difference_as_percent_of_the_mean_size": 5.2, "mean_absolute_difference_in_changes_between_members_as_percent_of_their_mean_size": 9.4}}}, {"quantity": "the film's energy over the compound's usual crystal, against free O2 at 0 K, in meV per cation", "methods_and_checks": ["Single points, in VASP unless another code is named, on r²SCAN+rVV10 structures that the learned potential PET-MAD searched, at 0 K with static nuclei. One-shot HSE06 is HSE06's energy and levels on r²SCAN+rVV10's orbitals, without self-consistency. It hasn't been checked against measurements. A search with twice the effort, from another seed, found a lower form, by over 0.02 J/m², in 3 of 34 films with an ending or moved ions that keep their phase. The largest gain was 0.09 J/m², or 8% of their mean surface energy. The records give the forms so found, but a film with no such start may have missed as much."], "members": [{"member": "HfO2", "r²SCAN+rVV10": 690.1, "r²SCAN": 654.3, "PBEsol": 571.9, "LDA": 546.0, "one-shot HSE06": 655.2, "HSE06": 652.7}, {"member": "ZrO2", "r²SCAN+rVV10": 634.8, "r²SCAN": 601.5, "PBEsol": 517.4, "LDA": 492.2, "one-shot HSE06": 607.3, "HSE06": 602.9}, {"member": "Hf0.5Zr0.5O2", "r²SCAN+rVV10": 654.9, "r²SCAN": 620.5, "PBEsol": 537.9, "LDA": 512.1, "one-shot HSE06": 625.4, "HSE06": 621.7}], "agreement": {"margin": 3.0, "all methods": {"on_each_member's_sign": {"agree": 3, "disagree": 0}, "on_each_pair's_order": {"agree": 3, "disagree": 0}}, "r²SCAN against r²SCAN+rVV10": {"on_each_member's_sign": {"agree": 3, "disagree": 0}, "on_each_pair's_order": {"agree": 3, "disagree": 0}, "mean_difference": -34.5, "mean_absolute_difference_as_percent_of_the_mean_size": 5.2, "mean_absolute_difference_in_changes_between_members_as_percent_of_their_mean_size": 4.5}, "PBEsol against r²SCAN+rVV10": {"on_each_member's_sign": {"agree": 3, "disagree": 0}, "on_each_pair's_order": {"agree": 3, "disagree": 0}, "mean_difference": -118.0, "mean_absolute_difference_as_percent_of_the_mean_size": 17.8, "mean_absolute_difference_in_changes_between_members_as_percent_of_their_mean_size": 2.2}, "LDA against r²SCAN+rVV10": {"on_each_member's_sign": {"agree": 3, "disagree": 0}, "on_each_pair's_order": {"agree": 3, "disagree": 0}, "mean_difference": -143.0, "mean_absolute_difference_as_percent_of_the_mean_size": 21.7, "mean_absolute_difference_in_changes_between_members_as_percent_of_their_mean_size": 2.7}, "one-shot HSE06 against r²SCAN+rVV10": {"on_each_member's_sign": {"agree": 3, "disagree": 0}, "on_each_pair's_order": {"agree": 3, "disagree": 0}, "mean_difference": -30.6, "mean_absolute_difference_as_percent_of_the_mean_size": 4.6, "mean_absolute_difference_in_changes_between_members_as_percent_of_their_mean_size": 13.4}, "HSE06 against r²SCAN+rVV10": {"on_each_member's_sign": {"agree": 3, "disagree": 0}, "on_each_pair's_order": {"agree": 3, "disagree": 0}, "mean_difference": -34.2, "mean_absolute_difference_as_percent_of_the_mean_size": 5.2, "mean_absolute_difference_in_changes_between_members_as_percent_of_their_mean_size": 9.9}}}, {"quantity": "the film's gap, in eV", "methods_and_checks": ["Single points, in VASP unless another code is named, on r²SCAN+rVV10 structures that the learned potential PET-MAD searched, at 0 K with static nuclei. One-shot HSE06 is HSE06's energy and levels on r²SCAN+rVV10's orbitals, without self-consistency. The crystals' ionisation energies in HSE06, one-shot or self-consistent, against 9 from photoemission on oxides and GaN: 7% off on average (our mark is 10%), and 3 are too large in size; the changes between them are 71% off (mark 50%), and 24 of 27 go the right way. This missed our marks. A search with twice the effort, from another seed, found a lower form, by over 0.02 J/m², in 3 of 34 films with an ending or moved ions that keep their phase. The largest gain was 0.09 J/m², or 8% of their mean surface energy. The records give the forms so found, but a film with no such start may have missed as much. One-shot gaps are wider than self-consistent ones by 10% in TiO2, 32% in CeO2, and within 5% of them in our other compounds that had both."], "members": [{"member": "HfO2", "r²SCAN+rVV10": 3.33, "one-shot HSE06": 4.62, "HSE06": 4.41}, {"member": "ZrO2", "r²SCAN+rVV10": 3.07, "one-shot HSE06": 4.32, "HSE06": 4.12}, {"member": "Hf0.5Zr0.5O2", "r²SCAN+rVV10": 3.15, "one-shot HSE06": 4.4, "HSE06": 4.2}], "agreement": {"margin": 0.05, "all methods": {"on_each_member's_sign": {"agree": 3, "disagree": 0}, "on_each_pair's_order": {"agree": 3, "disagree": 0}}, "one-shot HSE06 against r²SCAN+rVV10": {"on_each_member's_sign": {"agree": 3, "disagree": 0}, "on_each_pair's_order": {"agree": 3, "disagree": 0}, "mean_difference": 1.26, "mean_absolute_difference_as_percent_of_the_mean_size": 39.7, "mean_absolute_difference_in_changes_between_members_as_percent_of_their_mean_size": 15.4}, "HSE06 against r²SCAN+rVV10": {"on_each_member's_sign": {"agree": 3, "disagree": 0}, "on_each_pair's_order": {"agree": 3, "disagree": 0}, "mean_difference": 1.06, "mean_absolute_difference_as_percent_of_the_mean_size": 33.3, "mean_absolute_difference_in_changes_between_members_as_percent_of_their_mean_size": 11.5}}}, {"quantity": "the crystal's ionisation energy through the film's faces, as their mean, in eV", "methods_and_checks": ["Single points, in VASP unless another code is named, on r²SCAN+rVV10 structures that the learned potential PET-MAD searched, at 0 K with static nuclei. One-shot HSE06 is HSE06's energy and levels on r²SCAN+rVV10's orbitals, without self-consistency. The crystals' ionisation energies in HSE06, one-shot or self-consistent, against 9 from photoemission on oxides and GaN: 7% off on average (our mark is 10%), and 3 are too large in size; the changes between them are 71% off (mark 50%), and 24 of 27 go the right way. This missed our marks. A search with twice the effort, from another seed, found a lower form, by over 0.02 J/m², in 3 of 34 films with an ending or moved ions that keep their phase. The largest gain was 0.09 J/m², or 8% of their mean surface energy. The records give the forms so found, but a film with no such start may have missed as much. One-shot gaps are wider than self-consistent ones by 10% in TiO2, 32% in CeO2, and within 5% of them in our other compounds that had both."], "members": [{"member": "HfO2", "r²SCAN+rVV10": 9.35, "one-shot HSE06": 10.09, "HSE06": 10.24}, {"member": "ZrO2", "r²SCAN+rVV10": 9.12, "one-shot HSE06": 9.86, "HSE06": 10.01}, {"member": "Hf0.5Zr0.5O2", "r²SCAN+rVV10": 9.21, "one-shot HSE06": 9.94, "HSE06": 10.09}], "agreement": {"margin": 0.05, "all methods": {"on_each_member's_sign": {"agree": 3, "disagree": 0}, "on_each_pair's_order": {"agree": 3, "disagree": 0}}, "one-shot HSE06 against r²SCAN+rVV10": {"on_each_member's_sign": {"agree": 3, "disagree": 0}, "on_each_pair's_order": {"agree": 3, "disagree": 0}, "mean_difference": 0.737, "mean_absolute_difference_as_percent_of_the_mean_size": 8.0, "mean_absolute_difference_in_changes_between_members_as_percent_of_their_mean_size": 4.3}, "HSE06 against r²SCAN+rVV10": {"on_each_member's_sign": {"agree": 3, "disagree": 0}, "on_each_pair's_order": {"agree": 3, "disagree": 0}, "mean_difference": 0.887, "mean_absolute_difference_as_percent_of_the_mean_size": 9.6, "mean_absolute_difference_in_changes_between_members_as_percent_of_their_mean_size": 4.3}}}, {"quantity": "the energy of the change from the bare film, against free O2 at 0 K, in eV for each (O added as a peroxide)", "methods_and_checks": ["Single points, in VASP unless another code is named, on r²SCAN+rVV10 structures that the learned potential PET-MAD searched, at 0 K with static nuclei. One-shot HSE06 is HSE06's energy and levels on r²SCAN+rVV10's orbitals, without self-consistency. It hasn't been checked against measurements. A search with twice the effort, from another seed, found a lower form, by over 0.02 J/m², in 3 of 34 films with an ending or moved ions that keep their phase. The largest gain was 0.09 J/m², or 8% of their mean surface energy. The records give the forms so found, but a film with no such start may have missed as much."], "members": [{"member": "HfO2", "r²SCAN+rVV10": 0.201, "r²SCAN": 0.295, "PBEsol": 0.175, "LDA": -0.09, "one-shot HSE06": 0.416, "HSE06": 0.412}, {"member": "ZrO2", "r²SCAN+rVV10": 0.218, "r²SCAN": 0.309, "PBEsol": 0.172, "LDA": -0.094, "one-shot HSE06": 0.416, "HSE06": 0.405}, {"member": "Hf0.5Zr0.5O2", "r²SCAN+rVV10": 0.197, "r²SCAN": 0.289, "PBEsol": 0.161, "LDA": -0.106, "one-shot HSE06": 0.405, "HSE06": 0.397}], "agreement": {"margin": 0.03, "all methods": {"on_each_member's_sign": {"agree": 0, "disagree": 3}, "on_each_pair's_order": {"agree": 0, "disagree": 0, "too_close_to_tell": 3}}, "r²SCAN against r²SCAN+rVV10": {"on_each_member's_sign": {"agree": 3, "disagree": 0}, "on_each_pair's_order": {"agree": 0, "disagree": 0, "too_close_to_tell": 3}, "mean_difference": 0.0923, "mean_absolute_difference_as_percent_of_the_mean_size": 45.0, "mean_absolute_difference_in_changes_between_members_as_percent_of_their_mean_size": null}, "PBEsol against r²SCAN+rVV10": {"on_each_member's_sign": {"agree": 3, "disagree": 0}, "on_each_pair's_order": {"agree": 0, "disagree": 0, "too_close_to_tell": 3}, "mean_difference": -0.036, "mean_absolute_difference_as_percent_of_the_mean_size": 17.5, "mean_absolute_difference_in_changes_between_members_as_percent_of_their_mean_size": null}, "LDA against r²SCAN+rVV10": {"on_each_member's_sign": {"agree": 0, "disagree": 3}, "on_each_pair's_order": {"agree": 0, "disagree": 0, "too_close_to_tell": 3}, "mean_difference": -0.302, "mean_absolute_difference_as_percent_of_the_mean_size": 147.1, "mean_absolute_difference_in_changes_between_members_as_percent_of_their_mean_size": null}, "one-shot HSE06 against r²SCAN+rVV10": {"on_each_member's_sign": {"agree": 3, "disagree": 0}, "on_each_pair's_order": {"agree": 0, "disagree": 0, "too_close_to_tell": 3}, "mean_difference": 0.207, "mean_absolute_difference_as_percent_of_the_mean_size": 100.8, "mean_absolute_difference_in_changes_between_members_as_percent_of_their_mean_size": null}, "HSE06 against r²SCAN+rVV10": {"on_each_member's_sign": {"agree": 3, "disagree": 0}, "on_each_pair's_order": {"agree": 0, "disagree": 0, "too_close_to_tell": 3}, "mean_difference": 0.199, "mean_absolute_difference_as_percent_of_the_mean_size": 97.1, "mean_absolute_difference_in_changes_between_members_as_percent_of_their_mean_size": null}}}, {"quantity": "the mean surface stress, in N/m", "methods_and_checks": ["Single points, in VASP unless another code is named, on r²SCAN+rVV10 structures that the learned potential PET-MAD searched, at 0 K with static nuclei. One-shot HSE06 is HSE06's energy and levels on r²SCAN+rVV10's orbitals, without self-consistency. It hasn't been checked against measurements. A search with twice the effort, from another seed, found a lower form, by over 0.02 J/m², in 3 of 34 films with an ending or moved ions that keep their phase. The largest gain was 0.09 J/m², or 8% of their mean surface energy. The records give the forms so found, but a film with no such start may have missed as much."], "members": [{"member": "HfO2", "r²SCAN+rVV10": 1.25}, {"member": "ZrO2", "r²SCAN+rVV10": 0.9}, {"member": "Hf0.5Zr0.5O2", "r²SCAN+rVV10": 0.99}]}]}